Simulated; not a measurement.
{"formula": "C6H6B2O4F2", "space_group": "P-1", "property": "orbital make-up of the electronic states", "method": {"name": "r²SCAN+rVV10, with Löwdin's projections of the states", "program": "our DFT code", "known_error": "In our tests on 61 crystals, our DFT code and VASP agreed within 0.05 eV on a centre and 1 point on a share nine times in ten, but another choice of orbitals often changes a share by 10 to 60% of itself, and typically moves a centre by 0.1 eV, or by 0.3 for an early metal's d and 0.7 for a metal's p."}, "notes": ["Our DFT code projects the states on free atoms' orbitals, made orthogonal by Löwdin's method, and our own script averages over energy, so counts and shares are approximate.", "A shell's centre is the mean energy of the middle 80% of its filled states, over all its element's atoms, and its marks are the means around their 10% and 90% points. Its count includes its share of the bonds, so a formally empty shell has one too.", "What a shell has below the lowest energy that is counted, as in the 2s bands of N, O and F, is left out, so its count can be short.", "Energies are from the valence-band top, and states are counted down to −12 eV. A shell may have gaps between its marks, so its centre is a mean and needn't be a level. Weight in a distant band can pull a mark far out, and the centre too.", "The shares of the highest filled and the lowest empty state are means over any states that are degenerate with them. Those within 0.3 eV can differ, since a flatter band nearby can outweigh that state.", "The rest of the states lies in shells that aren't named, such as most elements' outer s, or in no orbital, as between the atoms.", "The remaining notes are on the crystal's structure and ground state.", "In a crystal of molecules, the gap in r²SCAN+rVV10 was typically 35 to 45% narrower than by G₀W₀ in our tests."], "values": {"filled_shells": {"C 2p": {"electrons_per_atom": 2.7, "centre_eV": -4.57, "lower_mark_eV": -9.5, "upper_mark_eV": -0.6}, "H 1s": {"electrons_per_atom": 0.5, "centre_eV": -6.66, "lower_mark_eV": -9.3, "upper_mark_eV": -3.3}, "B 2p": {"electrons_per_atom": 1.3, "centre_eV": -5.2, "lower_mark_eV": -8.6, "upper_mark_eV": -2.7}, "O 2p": {"electrons_per_atom": 4.9, "centre_eV": -4.43, "lower_mark_eV": -8.5, "upper_mark_eV": -2.0}, "F 2p": {"electrons_per_atom": 5.3, "centre_eV": -5.6, "lower_mark_eV": -8.8, "upper_mark_eV": -2.8}}, "shares_within_0.3_eV_of_the_valence_band_top_percent": {"C 2p": 80, "F 2p": 17, "O 2p": 2, "the rest": 1}, "shares_within_0.3_eV_of_the_conduction_band_bottom_percent": {"C 2p": 69, "B 2p": 18, "O 2p": 9, "the rest": 4}, "shares_of_the_highest_filled_state_percent": {"C 2p": 82, "F 2p": 16, "O 2p": 1, "the rest": 1}, "shares_of_the_lowest_empty_state_percent": {"C 2p": 69, "B 2p": 19, "O 2p": 8, "the rest": 4}}, "structure": {"cell": {"a": 4.922, "b": 5.106, "c": 7.377, "alpha": 72.89, "beta": 85.21, "gamma": 87.7}, "sites": [["C", "2i", 0.0114, 0.1354, 0.1437], ["C", "2i", 0.1925, 0.0468, 0.8539], ["C", "2i", 0.2086, 0.1804, 0.9902], ["H", "2i", 0.2451, 0.5095, 0.4034], ["H", "2i", 0.3678, 0.7355, 0.6122], ["H", "2i", 0.3752, 0.3191, 0.9764], ["B", "2i", 0.0265, 0.2867, 0.2992], ["O", "2i", 0.1928, 0.6878, 0.5794], ["O", "2i", 0.2664, 0.4005, 0.3131], ["F", "2i", 0.3893, 0.0988, 0.7084]], "relaxed_in": "r²SCAN+rVV10", "starting_structure": "a measured one from the Crystallography Open Database"}, "ground_state": {"method": "r²SCAN+rVV10", "program": "our DFT code", "energy_above_hull_meV_per_atom": 270, "magnetic_order": "none"}, "notes_on_the_results": {"notes": ["The remaining notes are on the crystal's structure and ground state.", "Its volume ends 5% smaller than in the measured structure from which it began. The calculation leaves out thermal and zero-point expansion."]}, "run_times": {"this_property": ["Our DFT code, r²SCAN+rVV10 single point with density of states (20 atoms, 100 k-points, 1,152-point k-mesh for the density of states): 37 s on 16 vCPUs (AMD EPYC)."]}}